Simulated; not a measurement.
{"formula": "MgVF4", "space_group": "Cmmm", "property": "band gap and magnetic moments under pressure", "method": {"name": "r²SCAN+U (U = 1 eV on V), from cells of slightly less and more volume with the shape and atoms relaxed, at 0 K", "program": "dft", "known_error": "In our tests of r²SCAN on nine mostly stiff crystals without moments, the gap's dE/d ln V was on average 1.0 eV from the measured one and its dE/dP 7 meV per GPa, though a soft crystal's error per GPa can be many times that, and those tests say nothing of a magnet's slopes."}, "notes": ["The remaining notes are on the crystal's structure and ground state.", "In our tests on five chlorides and bromides, the gap in r²SCAN with a U was up to 1.5 eV too narrow. We have tested no fluoride, whose gap may be several eV too narrow.", "r²SCAN+U can choose the wrong magnetic order, or give one to a crystal that really has none."], "values": {"gap_slope_with_pressure_meV_per_GPa": 15.3, "gap_slope_with_log_volume_eV": -1.61, "least_direct_gap_slope_with_log_volume_eV": -1.75, "log_moment_slope_with_log_volume": 0.06, "hydrostatic_bulk_modulus_GPa": 106}, "structure": {"cell": {"a": 6.733, "b": 6.71, "c": 3.103}, "sites": [["Mg", "2a", 0, 0, 0], ["V", "2c", 0.5, 0, 0.5], ["F", "4g", 0.2931, 0, 0], ["F", "4j", 0, 0.1896, 0.5]], "relaxed_in": "r²SCAN+U (U = 1 eV on V)", "starting_structure": "a calculated one from the Alexandria database"}, "ground_state": {"method": "r²SCAN+U", "program": "dft", "energy_above_hull_meV_per_atom": 5, "band_gap_eV": 3.01, "magnetic_order": "antiferromagnetic"}, "notes_on_the_results": {"notes": ["With 2% less and more volume (steps of 0.02 in ln V), and the shape and atoms relaxed, in the same magnetic order, the pressure changes by +2.21 and −2.02 GPa, which is a bulk modulus of 106 GPa. Each 1% of volume changes a by 0.33%, b by 0.36% and c by 0.31%.", "The r²SCAN+U gap changes by +33 meV when squeezed and by −31 meV when stretched, so dE/d ln V is −1.61 eV and dE/dP is 15.3 meV per GPa.", "The least direct gap changes by +36 meV when squeezed and by −34 meV when stretched, so its dE/d ln V is −1.75 eV and its dE/dP is 16.5 meV per GPa.", "The integral of the spin density's size, which is 0.50 μB per atom, changes by −0.12% when squeezed and by +0.12% when stretched, so d ln m/d ln V is 0.06."]}, "run_times": {"this_property": ["r²SCAN+U relaxation in a fixed cell, 7 runs (12 atoms, 256 k-points, spin-polarised): from 10 s (1 step) to 17 s (3 steps) on 16 vCPUs (AMD EPYC), summing to 92 s.", "r²SCAN+U single point with band energies, 3 runs (12 atoms, 256 k-points, bands at 65 k-points, spin-polarised): 10 to 13 s each on 16 vCPUs (AMD EPYC), summing to 34 s.", "Together these used 34 vCPU-minutes."]}}